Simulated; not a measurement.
{"formula": "CsRbAs2P", "space_group": "Fmmm", "property": "relaxed structure and formation energy", "method": {"name": "r²SCAN+rVV10", "program": "dft"}, "notes": ["A learned potential took the relaxation's first steps, and DFT finished it. No distortion of lower symmetry was looked for, except any that an order of spins or orbitals brings, so the crystal may be unstable against one.", "The hull is built from a list of measured and predicted phases of these elements, in the same method. Most of those were relaxed by a learned potential and then loosely by DFT, which in a few left the potential's cell as it was.", "Our list of phases has no other structure of this formula, so none was compared."], "caution": "Some of these results are doubtful; see the notes after them.", "values": {"formation_energy_eV_per_atom": -0.556, "energy_above_hull_meV_per_atom": 19, "cohesive_energy_eV_per_atom": 2.81, "band_gap_eV": 0.7, "gap_is_direct": false, "least_direct_gap_eV": 0.76, "density_g_per_cm3": 3.72, "volume_Å3_per_atom": 35.6, "magnetic_order": "none", "dimensions_of_bonding": 3, "is_polar": false, "nearest_neighbours_Å": {"As–P": 2.27, "Rb–P": 3.53, "Cs–P": 3.75}, "neighbours": {"Cs": "4 P at 3.75 Å and 4 As at 3.77 Å", "Rb": "2 P at 3.53 Å and 8 As (4 at 3.53 and 4 at 3.62 Å)", "As": "1 P at 2.27 Å, 1 As at 2.39 Å (P–As–As 119°), 4 Rb (2 at 3.53 and 2 at 3.62 Å) and 2 Cs at 3.77 Å", "P": "2 As at 2.27 Å (122° apart), 2 Rb at 3.53 Å and 4 Cs at 3.75 Å"}, "lowest_mixture_of_other_formulas": [{"formula": "Rb2As3", "space_group": "Fmmm", "share_of_atoms": 0.5, "formation_energy_eV_per_atom": -0.538, "structure_is_from": "the Materials Project"}, {"formula": "Cs2P3", "space_group": "Fmmm", "share_of_atoms": 0.333, "formation_energy_eV_per_atom": -0.621, "structure_is_from": "the Materials Project"}, {"formula": "Cs2As3", "space_group": "Fmmm", "share_of_atoms": 0.167, "formation_energy_eV_per_atom": -0.591, "structure_is_from": "the Materials Project"}], "energy_above_that_mixture_meV_per_atom": 19}, "structure": {"cell": {"a": 8.833, "b": 10.144, "c": 15.893}, "sites": [["Cs", "8f", 0.25, 0.25, 0.25], ["Rb", "8h", 0, 0.237, 0], ["As", "16n", 0.2247, 0, 0.4247], ["P", "8i", 0, 0, 0.355]], "relaxed_in": "r²SCAN+rVV10", "before_relaxation": {"source": "a calculated one from the Open Quantum Materials Database", "space_group": "Fmmm", "cell": {"a": 9.168, "b": 10.28, "c": 16.144}, "sites": [["Cs", "8f", 0.25, 0.25, 0.25], ["Rb", "8h", 0, 0.2394, 0], ["As", "16n", 0.2187, 0, 0.4247], ["P", "8i", 0, 0, 0.3543]]}}, "notes_on_the_results": {"notes": ["With a gap as narrow as this crystal's, r²SCAN+rVV10 can put the wrong valley lowest, as it does in Ge.", "The formation energy is relative to bcc Cs, bcc Rb, grey As and black P (measured enthalpies usually start from red P or else from white P, which lies higher).", "No moments survive from a start with parallel spins.", "The band gap is indirect, from the zone-boundary point k = (0, 1, 0) to a point near k = (0.25, 1, 0). At their nearest, the two edges' k-points lie 0.18 Å⁻¹ apart. The least direct gap lies at the zone-boundary point k = (0, 1, 0). Here k is in the reciprocal axes of the conventional cell.", "At its size, the gap in r²SCAN+rVV10 is typically 20 to 40% too narrow, by our tests, and can be under half the real one."], "on_the_method": {"known_error": "On compounds with a large volume per atom in our tests, it missed measured formation enthalpies by 0.06 eV per atom and volumes by 1.7% on average. Its competing phases and elements may have used any of our builds. Put on one zero, their energies agreed within 0.13 meV per atom in nine of ten, but about one magnetic run in fifty ended in another state."}}, "run_times": {"relaxation_and_ground_state": ["The learned potential PET-MAD, first guess at the structure, which DFT may not use (10 atoms): 11 s on 4 vCPUs (AMD EPYC).", "r²SCAN+rVV10 single point (10 atoms, 32 k-points, spin-polarised): 20 s on 4 vCPUs (Intel Xeon).", "r²SCAN+rVV10 relaxation, 2 runs (10 atoms): 14 s (63 k-points, 7 steps) and 14 s (128 k-points, 2 steps) on 16 vCPUs (Intel Xeon).", "r²SCAN+rVV10 single point with band energies (10 atoms, 75 k-points, bands at 72 k-points): 17 s on 16 vCPUs (Intel Xeon).", "r²SCAN+rVV10 single point with band energies (10 atoms, 75 k-points, bands at 16 k-points): 14 s on 4 vCPUs (Intel Xeon).", "Together these used 15 vCPU-minutes."]}}